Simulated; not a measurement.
{"formula": "ErWC2", "space_group": "Pnma", "property": "relaxed structure and formation energy", "method": {"name": "r²SCAN", "program": "our DFT code", "known_error": "On compounds of trivalent lanthanides with 4f in the core in our tests, it missed measured volumes by 1.5% and five formation enthalpies by 0.1 eV per atom on average. Its competing phases and elements may have used one too. Put on one zero, their energies agreed within 0.13 meV per atom in nine of ten, but about one magnetic run in fifty ended in another state."}, "notes": ["A learned potential took the relaxation's first steps, and DFT finished it. No distortion of lower symmetry was looked for, except any that an order of spins or orbitals brings, so the crystal may be unstable against one.", "The values with spin–orbit coupling rest on a further run, with no atom moved. All the others leave it out. In our tests on six compounds, our DFT code and VASP differed by 0.01 eV per atom on average in the coupling's effect on the formation energy. The coupling's change in the states at the Fermi level is from a coarse mesh of k-points, which in our tests left it up to 0.06 per eV per atom off.", "The hull is built from a list of measured and predicted phases of these elements, in the same method. Most of those were relaxed by a learned potential and then loosely by DFT, which in a few left the potential's cell as it was.", "The states at the Fermi level are averaged over about 0.1 eV.", "A label such as C1 counts that element's sites, in the structure's order.", "Our list of phases has no other structure of this formula, so none was compared.", "Er is calculated as trivalent, with its 4f electrons held in the core, so their moment and levels are left out. Its PAW file is pslibrary's, regenerated with an added f projector that was set by agreement with VASP.", "Holding 4f in the core leaves false steps in formation energy from one lanthanide to the next. The energy above the hull mostly cancels these steps. A frozen 4f shell overstates the lanthanides' contraction.", "Its values with spin–orbit coupling are our DFT code's without it, plus the changes that VASP finds in r²SCAN, since our DFT code can't add it with our PAW files that hold 4f electrons in the core."], "values": {"formation_energy_eV_per_atom": -0.438, "energy_above_hull_meV_per_atom": 0, "band_gap_eV": 0.0, "states_at_fermi_level_per_eV_per_atom": 0.28, "unenhanced_sommerfeld_coefficient_mJ_per_K2_per_mol_of_atoms": 0.66, "density_g_per_cm3": 12.25, "volume_Å3_per_atom": 12.71, "magnetic_order_without_4f_moments": "none", "formation_energy_with_spin_orbit_eV_per_atom": -0.419, "band_gap_with_spin_orbit_eV": 0.0, "states_at_fermi_level_with_spin_orbit_per_eV_per_atom": 0.29, "dimensions_of_bonding": 3, "is_polar": false, "nearest_neighbours_Å": {"W–C": 2.01, "Er–C": 2.43}, "neighbours": {"Er": "7 C at 2.43 to 2.57 Å, 7 W at 3.18 to 3.37 Å and 4 Er (2 at 3.34 and 2 at 3.52 Å)", "W": "5 C at 2.01 to 2.29 Å, 4 W (2 at 3.12 and 2 at 3.34 Å) and 7 Er at 3.18 to 3.37 Å [WC₅ trigonal bipyramid]", "C1": "2 W at 2.01 and 2.11 Å (179° apart) and 4 Er (2 at 2.47 and 2 at 2.53 Å)", "C2": "3 W (2 at 2.09 and 1 at 2.29 Å) and 3 Er (1 at 2.43 and 2 at 2.57 Å)"}, "lowest_mixture_of_other_formulas": [{"formula": "Er5W2C7", "space_group": "Cmmm", "share_of_atoms": 0.7, "formation_energy_eV_per_atom": -0.543, "structure_is_by_analogy": true}, {"formula": "WC", "space_group": "P-6m2", "share_of_atoms": 0.3, "formation_energy_eV_per_atom": -0.177, "structure_is_from": "the Materials Project"}], "energy_above_that_mixture_meV_per_atom": -5}, "structure": {"cell": {"a": 5.68, "b": 3.338, "c": 10.725}, "sites": [["Er", "4c", 0.0866, 0.25, 0.1372], ["W", "4c", 0.4011, 0.25, 0.8891], ["C", "4c", 0.1586, 0.25, 0.7529], ["C", "4c", 0.2259, 0.25, 0.4848]], "relaxed_in": "r²SCAN", "before_relaxation": {"source": "a calculated one from the Materials Project", "space_group": "Pnma", "cell": {"a": 5.682, "b": 3.341, "c": 10.723}, "sites": [["Er", "4c", 0.0858, 0.25, 0.1374], ["W", "4c", 0.4016, 0.25, 0.8893], ["C", "4c", 0.159, 0.25, 0.7531], ["C", "4c", 0.2266, 0.25, 0.4848]]}}, "notes_on_the_results": {"notes": ["Through its 7 C, Er shares faces with 2 Er, edges with 4 Er and 7 W, and corners with 4 Er and 3 W. Through its 5 C, W shares edges with 7 Er and 2 W, and corners with 3 Er and 4 W (W–C–W 106 to 179°).", "The formation energy is relative to hcp Er (taken without spin, though weak 5d moments would lower that metal by about 20 meV per atom in r²SCAN with 4f frozen), bcc W and graphite.", "The relaxed crystal is itself among the listed phases, one from the Materials Project, and the Materials Project or the COD lists a sample in its space group.", "No lower state came from starting with parallel spins.", "Its electrons could fill whole bands, but these overlap the next by at least 0.75 eV."]}, "run_times": {"relaxation_and_ground_state": ["The learned potential PET-OMat, first guess at the structure, which DFT may not use (16 atoms): 15 s on 4 vCPUs (AMD EPYC).", "Our DFT code, r²SCAN single point, 2 runs (16 atoms): 10 s (162 k-points, light settings) and 16 s (60 k-points, spin-polarised) on 4 vCPUs (AMD EPYC).", "Our DFT code, r²SCAN single point, 3 runs (16 atoms): from 10 s (162 k-points, spin-polarised, light settings) to 12 s (462 k-points) on 16 vCPUs (AMD EPYC), summing to 34 s.", "Our DFT code, r²SCAN relaxation (16 atoms, 210 k-points, 6 steps): 12 s on 16 vCPUs (AMD EPYC).", "Our DFT code, r²SCAN single point with band energies (16 atoms, 240 k-points, bands at 193 k-points): 16 s on 16 vCPUs (AMD EPYC)."]}}